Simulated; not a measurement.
{"series": "On NiCl₂(10-14), one Ni atom takes one acnac after another", "what_changes": "their number", "about": "These values are gathered from the members' own records, and the series may have further members that aren't given here. A pair of members is compared in the methods that have both. The methods disagree on it if two put it in opposite orders, each by more than any stated margin, and it's otherwise too close to tell if one is within that margin. Signs are counted likewise. A percentage is null where the mean size is within the margin. Agreement between methods doesn't show that they're right.", "quantities": [{"quantity": "the energy to take up the last ligand from its acid, in eV", "methods_and_checks": ["A model of a step in thermal atomic layer etching. Materials and reagents are varied systematically, so this pair needn't be a known or workable etch. Each value is the energy of its equation's right side less the left, so a large positive one is a very unfavourable step. What isn't in square brackets is a gas. Each gas is the one written molecule, though some would condense or form dimers, as those of Al and Ga do strongly. Plane-wave PAW DFT, with no zero-point terms. Learned potentials proposed the structures, r²SCAN+rVV10 converged them, and any other method is a single point on those. RPBE has no dispersion term, so can put a state that dispersion binds, as it does a large adsorbed molecule, far too high. This sort missed our check against the temperatures at which chlorosilanes and TiCl₄ begin to etch fluoride powders, which tests only an order. Over 17 cases, the energy of an atom's whole removal from one flat face in r²SCAN+rVV10 put 28 of 38 like pairs (74%) in the measured order, where the mark was 75% and chance gives 50%. Those cases rest on seven slabs, and no other ligand or sort of surface was tested. With two or more ligands on the atom, one search alone can miss a far lower form. "], "members": [{"member": "1", "note": "[surface] + Hacnac → [Ni with 1 acnac] + HCl. acnac is 4-iminopent-2-en-2-olate.", "r²SCAN+rVV10": 0.0, "HSE06-D3(BJ)": 0.23, "rev-vdW-DF2": 0.02, "RPBE": 0.85, "ωB97M-V": 0.02}, {"member": "2", "note": "[Ni with 1 acnac] + Hacnac → [Ni with 2 acnac] + HCl. acnac is 4-iminopent-2-en-2-olate.", "r²SCAN+rVV10": 0.12, "HSE06-D3(BJ)": 0.25, "rev-vdW-DF2": 0.18, "RPBE": 0.97}], "agreement": {"margin": 0.03, "all methods but RPBE": {"on_each_member's_sign": {"agree": 1, "disagree": 0, "too_close_to_tell": 1}, "on_each_pair's_order": {"agree": 0, "disagree": 0, "too_close_to_tell": 1}}, "all methods": {"on_each_member's_sign": {"agree": 1, "disagree": 0, "too_close_to_tell": 1}, "on_each_pair's_order": {"agree": 0, "disagree": 0, "too_close_to_tell": 1}}, "HSE06-D3(BJ) against r²SCAN+rVV10": {"on_each_member's_sign": {"agree": 1, "disagree": 0, "too_close_to_tell": 1}, "on_each_pair's_order": {"agree": 0, "disagree": 0, "too_close_to_tell": 1}, "mean_difference": 0.18, "mean_absolute_difference_as_percent_of_the_mean_size": 300.0, "mean_absolute_difference_in_changes_between_members_as_percent_of_their_mean_size": 83.3}, "rev-vdW-DF2 against r²SCAN+rVV10": {"on_each_member's_sign": {"agree": 1, "disagree": 0, "too_close_to_tell": 1}, "on_each_pair's_order": {"agree": 1, "disagree": 0}, "mean_difference": 0.04, "mean_absolute_difference_as_percent_of_the_mean_size": 66.7, "mean_absolute_difference_in_changes_between_members_as_percent_of_their_mean_size": 33.3}, "RPBE against r²SCAN+rVV10": {"on_each_member's_sign": {"agree": 1, "disagree": 0, "too_close_to_tell": 1}, "on_each_pair's_order": {"agree": 1, "disagree": 0}, "mean_difference": 0.85, "mean_absolute_difference_as_percent_of_the_mean_size": 1416.7, "mean_absolute_difference_in_changes_between_members_as_percent_of_their_mean_size": 0.0}}}, {"quantity": "the energy for the atom to leave with its ligands, in eV", "methods_and_checks": ["A model of a step in thermal atomic layer etching. Materials and reagents are varied systematically, so this pair needn't be a known or workable etch. Each value is the energy of its equation's right side less the left, so a large positive one is a very unfavourable step. What isn't in square brackets is a gas. Each gas is the one written molecule, though some would condense or form dimers, as those of Al and Ga do strongly. Plane-wave PAW DFT, with no zero-point terms. Learned potentials proposed the structures, r²SCAN+rVV10 converged them, and any other method is a single point on those. RPBE has no dispersion term, so can put a state that dispersion binds, as it does a large adsorbed molecule, far too high. This sort missed our check against the temperatures at which chlorosilanes and TiCl₄ begin to etch fluoride powders, which tests only an order. Over 17 cases, the energy of an atom's whole removal from one flat face in r²SCAN+rVV10 put 28 of 38 like pairs (74%) in the measured order, where the mark was 75% and chance gives 50%. Those cases rest on seven slabs, and no other ligand or sort of surface was tested. With two or more ligands on the atom, one search alone can miss a far lower form. "], "members": [{"member": "1", "note": "[Ni with 1 acnac] → [vacancy] + NiCl(acnac). In r²SCAN+rVV10 another spin of NiCl(acnac) lies within 0.3 eV, which the other methods didn't calculate and may prefer.", "r²SCAN+rVV10": 3.02, "HSE06-D3(BJ)": 2.72, "rev-vdW-DF2": 2.45, "RPBE": 0.43, "ωB97M-V": 3.06}, {"member": "2", "note": "[Ni with 2 acnac] → [vacancy] + Ni(acnac)₂. The Ni ion's spin changes, on which methods differ much.", "r²SCAN+rVV10": 2.26, "HSE06-D3(BJ)": 2.2, "rev-vdW-DF2": 1.3, "RPBE": -1.01}], "agreement": {"margin": 0.03, "all methods but RPBE": {"on_each_member's_sign": {"agree": 2, "disagree": 0}, "on_each_pair's_order": {"agree": 1, "disagree": 0}}, "all methods": {"on_each_member's_sign": {"agree": 1, "disagree": 1}, "on_each_pair's_order": {"agree": 1, "disagree": 0}}, "HSE06-D3(BJ) against r²SCAN+rVV10": {"on_each_member's_sign": {"agree": 2, "disagree": 0}, "on_each_pair's_order": {"agree": 1, "disagree": 0}, "mean_difference": -0.18, "mean_absolute_difference_as_percent_of_the_mean_size": 6.8, "mean_absolute_difference_in_changes_between_members_as_percent_of_their_mean_size": 31.6}, "rev-vdW-DF2 against r²SCAN+rVV10": {"on_each_member's_sign": {"agree": 2, "disagree": 0}, "on_each_pair's_order": {"agree": 1, "disagree": 0}, "mean_difference": -0.765, "mean_absolute_difference_as_percent_of_the_mean_size": 29.0, "mean_absolute_difference_in_changes_between_members_as_percent_of_their_mean_size": 51.3}, "RPBE against r²SCAN+rVV10": {"on_each_member's_sign": {"agree": 1, "disagree": 1}, "on_each_pair's_order": {"agree": 1, "disagree": 0}, "mean_difference": -2.93, "mean_absolute_difference_as_percent_of_the_mean_size": 111.0, "mean_absolute_difference_in_changes_between_members_as_percent_of_their_mean_size": 89.5}}}, {"quantity": "the energy of the whole removal from this site, in eV", "methods_and_checks": ["A model of a step in thermal atomic layer etching. Materials and reagents are varied systematically, so this pair needn't be a known or workable etch. Each value is the energy of its equation's right side less the left, so a large positive one is a very unfavourable step. What isn't in square brackets is a gas. Each gas is the one written molecule, though some would condense or form dimers, as those of Al and Ga do strongly. Plane-wave PAW DFT, with no zero-point terms. Learned potentials proposed the structures, r²SCAN+rVV10 converged them, and any other method is a single point on those. RPBE has no dispersion term, so can put a state that dispersion binds, as it does a large adsorbed molecule, far too high. This sort missed our check against the temperatures at which chlorosilanes and TiCl₄ begin to etch fluoride powders, which tests only an order. Over 17 cases, the energy of an atom's whole removal from one flat face in r²SCAN+rVV10 put 28 of 38 like pairs (74%) in the measured order, where the mark was 75% and chance gives 50%. Those cases rest on seven slabs, and no other ligand or sort of surface was tested. With two or more ligands on the atom, one search alone can miss a far lower form. "], "members": [{"member": "1", "note": "[surface] + Hacnac → [vacancy] + NiCl(acnac) + HCl. In r²SCAN+rVV10 another spin of NiCl(acnac) lies within 0.3 eV, which the other methods didn't calculate and may prefer.", "r²SCAN+rVV10": 3.01, "HSE06-D3(BJ)": 2.95, "rev-vdW-DF2": 2.47, "RPBE": 1.28, "ωB97M-V": 3.08}, {"member": "2", "note": "[surface] + 2 Hacnac → [vacancy] + Ni(acnac)₂ + 2 HCl. The Ni ion's spin changes, on which methods differ much.", "r²SCAN+rVV10": 2.38, "HSE06-D3(BJ)": 2.68, "rev-vdW-DF2": 1.49, "RPBE": 0.81, "ωB97M-V": 2.71}], "agreement": {"margin": 0.03, "all methods but RPBE": {"on_each_member's_sign": {"agree": 2, "disagree": 0}, "on_each_pair's_order": {"agree": 1, "disagree": 0}}, "all methods": {"on_each_member's_sign": {"agree": 2, "disagree": 0}, "on_each_pair's_order": {"agree": 1, "disagree": 0}}, "HSE06-D3(BJ) against r²SCAN+rVV10": {"on_each_member's_sign": {"agree": 2, "disagree": 0}, "on_each_pair's_order": {"agree": 1, "disagree": 0}, "mean_difference": 0.12, "mean_absolute_difference_as_percent_of_the_mean_size": 6.7, "mean_absolute_difference_in_changes_between_members_as_percent_of_their_mean_size": 57.1}, "rev-vdW-DF2 against r²SCAN+rVV10": {"on_each_member's_sign": {"agree": 2, "disagree": 0}, "on_each_pair's_order": {"agree": 1, "disagree": 0}, "mean_difference": -0.715, "mean_absolute_difference_as_percent_of_the_mean_size": 26.5, "mean_absolute_difference_in_changes_between_members_as_percent_of_their_mean_size": 55.6}, "ωB97M-V against r²SCAN+rVV10": {"on_each_member's_sign": {"agree": 2, "disagree": 0}, "on_each_pair's_order": {"agree": 1, "disagree": 0}, "mean_difference": 0.2, "mean_absolute_difference_as_percent_of_the_mean_size": 7.4, "mean_absolute_difference_in_changes_between_members_as_percent_of_their_mean_size": 41.3}, "RPBE against r²SCAN+rVV10": {"on_each_member's_sign": {"agree": 2, "disagree": 0}, "on_each_pair's_order": {"agree": 1, "disagree": 0}, "mean_difference": -1.65, "mean_absolute_difference_as_percent_of_the_mean_size": 61.2, "mean_absolute_difference_in_changes_between_members_as_percent_of_their_mean_size": 25.4}}}, {"quantity": "the energy of the whole removal from the bulk crystal, in eV", "methods_and_checks": ["A model of a step in thermal atomic layer etching. Materials and reagents are varied systematically, so this pair needn't be a known or workable etch. Each value is the energy of its equation's right side less the left, so a large positive one is a very unfavourable step. What isn't in square brackets is a gas. Each gas is the one written molecule, though some would condense or form dimers, as those of Al and Ga do strongly. Plane-wave PAW DFT, with no zero-point terms. Learned potentials proposed the structures, r²SCAN+rVV10 converged them, and any other method is a single point on those. RPBE has no dispersion term, so can put a state that dispersion binds, as it does a large adsorbed molecule, far too high. This sort missed our check against the temperatures at which chlorosilanes and TiCl₄ begin to etch fluoride powders, which tests only an order. Over 17 cases, the energy of an atom's whole removal from one flat face in r²SCAN+rVV10 put 28 of 38 like pairs (74%) in the measured order, where the mark was 75% and chance gives 50%. Those cases rest on seven slabs, and no other ligand or sort of surface was tested. With two or more ligands on the atom, one search alone can miss a far lower form. "], "members": [{"member": "1", "note": "[Ni's share of the crystal] + Hacnac → NiCl(acnac) + HCl. In r²SCAN+rVV10 another spin of NiCl(acnac) lies within 0.3 eV, which the other methods didn't calculate and may prefer.", "r²SCAN+rVV10": 2.2, "HSE06-D3(BJ)": 2.21, "rev-vdW-DF2": 1.75, "RPBE": 0.78, "ωB97M-V": 2.24}, {"member": "2", "note": "[Ni's share of the crystal] + 2 Hacnac → Ni(acnac)₂ + 2 HCl. The Ni ion's spin changes, on which methods differ much.", "r²SCAN+rVV10": 1.57, "HSE06-D3(BJ)": 1.94, "rev-vdW-DF2": 0.77, "RPBE": 0.31, "ωB97M-V": 1.87}], "agreement": {"margin": 0.03, "all methods but RPBE": {"on_each_member's_sign": {"agree": 2, "disagree": 0}, "on_each_pair's_order": {"agree": 1, "disagree": 0}}, "all methods": {"on_each_member's_sign": {"agree": 2, "disagree": 0}, "on_each_pair's_order": {"agree": 1, "disagree": 0}}, "HSE06-D3(BJ) against r²SCAN+rVV10": {"on_each_member's_sign": {"agree": 2, "disagree": 0}, "on_each_pair's_order": {"agree": 1, "disagree": 0}, "mean_difference": 0.19, "mean_absolute_difference_as_percent_of_the_mean_size": 10.1, "mean_absolute_difference_in_changes_between_members_as_percent_of_their_mean_size": 57.1}, "rev-vdW-DF2 against r²SCAN+rVV10": {"on_each_member's_sign": {"agree": 2, "disagree": 0}, "on_each_pair's_order": {"agree": 1, "disagree": 0}, "mean_difference": -0.625, "mean_absolute_difference_as_percent_of_the_mean_size": 33.2, "mean_absolute_difference_in_changes_between_members_as_percent_of_their_mean_size": 55.6}, "ωB97M-V against r²SCAN+rVV10": {"on_each_member's_sign": {"agree": 2, "disagree": 0}, "on_each_pair's_order": {"agree": 1, "disagree": 0}, "mean_difference": 0.17, "mean_absolute_difference_as_percent_of_the_mean_size": 9.0, "mean_absolute_difference_in_changes_between_members_as_percent_of_their_mean_size": 41.3}, "RPBE against r²SCAN+rVV10": {"on_each_member's_sign": {"agree": 2, "disagree": 0}, "on_each_pair's_order": {"agree": 1, "disagree": 0}, "mean_difference": -1.34, "mean_absolute_difference_as_percent_of_the_mean_size": 71.1, "mean_absolute_difference_in_changes_between_members_as_percent_of_their_mean_size": 25.4}}}]}